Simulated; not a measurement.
{"formula": "AgInF4", "space_group": "Cmmm", "property": "infrared spectrum", "method": {"name": "r²SCAN, from the harmonic vibrations at Γ and the Born charges", "program": "dft", "known_error": "In our tests of r²SCAN on 200 measured infrared and Raman lines of 41 crystals, half of the frequencies were within 1.6% and nine in ten within 7%, soft ones worst, but no intensity was compared with a measurement."}, "notes": ["By symmetry, the optical modes are 2Ag + 2B1g + B2g + B3g, seen in Raman spectra alone; and 3B1u + 3B2u + 3B3u, seen in infrared spectra alone.", "Only a few kinds of bond are examined in naming a mode's motion, so it may also stretch others.", "The lines are at their harmonic, transverse frequencies, and a negative one is imaginary. Stability away from Γ wasn't calculated. Intensities are areas, averaged over directions and for a mole of the formula as it's written. A relative one has the largest as 100, and is null where symmetry forbids the line. Brackets give the direction of the field that is absorbed. Only the main shares of the kinetic energy are given.", "The remaining notes are on the crystal's structure and ground state.", "r²SCAN puts Cu's and Ag's filled d levels too high, so such a compound's gap is typically 1 to 2 eV too narrow, and can close."], "caution": "Some of these results are doubtful; see the notes after them.", "values": {"infrared_active_lines": 9, "strongest_line_cm-1": 504, "its_intensity_km_per_mol": 343, "total_intensity_km_per_mol": 1150, "highest_polar_longitudinal_frequency_cm-1": 572, "lines": [{"frequency_cm-1": -14, "symmetry": "B1g", "relative_intensity": null, "raman_active": true, "kinetic_energy": "F 100%"}, {"frequency_cm-1": 68, "symmetry": "B1u (∥ c)", "relative_intensity": 0, "raman_active": false, "kinetic_energy": "Ag 51%, In 38%"}, {"frequency_cm-1": 82, "symmetry": "B2u (∥ b)", "relative_intensity": 15, "raman_active": false, "kinetic_energy": "F 50%, Ag 47%"}, {"frequency_cm-1": 122, "symmetry": "B3u (∥ a)", "relative_intensity": 16, "raman_active": false, "kinetic_energy": "Ag 55%, F 36%"}, {"frequency_cm-1": 137, "symmetry": "B2u (∥ b)", "relative_intensity": 2, "raman_active": false, "kinetic_energy": "F 47%, In 35%, Ag 17%"}, {"frequency_cm-1": 158, "symmetry": "B2g", "relative_intensity": null, "raman_active": true, "kinetic_energy": "F 100%"}, {"frequency_cm-1": 197, "symmetry": "B1u (∥ c)", "relative_intensity": 56, "raman_active": false, "kinetic_energy": "F 82%"}, {"frequency_cm-1": 198, "symmetry": "B1g", "relative_intensity": null, "raman_active": true, "kinetic_energy": "F 100%"}, {"frequency_cm-1": 217, "symmetry": "B3u (∥ a)", "relative_intensity": 10, "raman_active": false, "kinetic_energy": "F 58%, In 34%"}, {"frequency_cm-1": 297, "symmetry": "B3g", "relative_intensity": null, "raman_active": true, "kinetic_energy": "F 100%", "motion": "stretches In–F"}, {"frequency_cm-1": 354, "symmetry": "B2u (∥ b)", "relative_intensity": 66, "raman_active": false, "kinetic_energy": "F 77%, In 23%", "motion": "stretches In–F"}, {"frequency_cm-1": 366, "symmetry": "B1u (∥ c)", "relative_intensity": 69, "raman_active": false, "kinetic_energy": "F 81%, In 19%", "motion": "stretches In–F"}, {"frequency_cm-1": 368, "symmetry": "Ag", "relative_intensity": null, "raman_active": true, "kinetic_energy": "F 100%", "motion": "stretches In–F"}, {"frequency_cm-1": 497, "symmetry": "Ag", "relative_intensity": null, "raman_active": true, "kinetic_energy": "F 100%", "motion": "stretches In–F"}, {"frequency_cm-1": 504, "symmetry": "B3u (∥ a)", "relative_intensity": 100, "raman_active": false, "kinetic_energy": "F 81%, In 19%", "motion": "stretches In–F"}]}, "structure": {"cell": {"a": 7.474, "b": 7.681, "c": 3.363}, "sites": [["Ag", "2a", 0, 0, 0], ["In", "2c", 0.5, 0, 0.5], ["F", "4h", 0.2296, 0, 0.5], ["F", "4i", 0, 0.3277, 0]], "relaxed_in": "r²SCAN", "starting_structure": "a calculated one from the Alexandria database"}, "ground_state": {"method": "r²SCAN", "program": "dft", "energy_above_hull_meV_per_atom": 60, "magnetic_order": "none"}, "notes_on_the_results": {"notes": ["The Born charges, as means over directions and each element's atoms, are 1.34 for Ag, 3.12 for In and −1.11 for F. A line's dipole needn't follow from the mean Born charges, since their principal values run from −1.63 to −0.61 for F.", "The lowest vibration at Γ, at 14i cm⁻¹, is too near zero to tell whether the crystal would distort.", "The remaining notes are on the crystal's structure and ground state.", "Another structure of this formula, one from OQMD in space group P2_1/c, lies 41 meV per atom below the crystal."]}, "run_times": {"this_property": ["r²SCAN DFPT Γ-point phonons, permittivity and Born charges with their ground state (6 atoms, 216 k-points, further k-points of its own for the field's response): 13 s on 16 vCPUs (AMD EPYC)."]}}